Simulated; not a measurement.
{"formula": "La2YRh", "space_group": "Pnma", "property": "relaxed structure and formation energy", "method": {"name": "r²SCAN", "program": "dft", "known_error": "On alloys and other crystals with few anions or none in our tests, it missed measured formation enthalpies by 0.05 eV per atom and volumes by 1.5% on average. Its competing phases and elements may have used any of our builds. Put on one zero, their energies agreed within 0.13 meV per atom in nine of ten, but about one magnetic run in fifty ended in another state."}, "notes": ["A learned potential took the relaxation's first steps, and DFT finished it. No distortion of lower symmetry was looked for, except any that an order of spins or orbitals brings, so the crystal may be unstable against one.", "The hull is built from a list of measured and predicted phases of these elements, in the same method. Most of those were relaxed by a learned potential and then loosely by DFT, which in a few left the potential's cell as it was.", "In our tests the cohesive energies of 22 transition metals missed by 0.4 eV per atom on average, and a compound carries its elements' errors in proportion.", "The states at the Fermi level are averaged over about 0.1 eV.", "The formation energy is relative to double hcp La, hcp Y (ferromagnetic in r²SCAN, unlike the real metal; the moments lower that metal by about 40 meV per Y atom) and fcc Rh.", "Our list of phases has no other structure of this formula, so none was compared."], "caution": "Some of these results are doubtful; see the notes after them.", "values": {"formation_energy_eV_per_atom": -0.469, "energy_above_hull_meV_per_atom": 22, "cohesive_energy_eV_per_atom": 4.82, "band_gap_eV": 0.0, "states_at_fermi_level_per_eV_per_atom": 0.89, "unenhanced_sommerfeld_coefficient_mJ_per_K2_per_mol_of_atoms": 2.1, "density_g_per_cm3": 6.44, "volume_Å3_per_atom": 30.29, "magnetic_order": "ferromagnetic", "kind_of_order_is_decided_in_this_method": false, "net_moment_μB_per_formula_unit": 0.53, "dimensions_of_bonding": 3, "is_polar": false, "nearest_neighbours_Å": {"Y–Rh": 2.84, "La–Rh": 2.92}, "neighbours": {"La": "3 Rh (2 at 2.92 and 1 at 3.65 Å, the nearest two 96° apart), 6 La (1 at 3.63, 3 at 3.72 and 2 at 3.78 Å) and 2 Y at 3.75 and 3.79 Å", "Y": "2 Rh at 2.84 and 2.88 Å (146° apart) and 4 La (2 at 3.75 and 2 at 3.79 Å)", "Rh": "2 Y at 2.84 and 2.88 Å and 6 La (4 at 2.92 and 2 at 3.65 Å)"}, "shortest_distances_of_other_pairs_Å": {"Y–Y": 3.83}, "lowest_mixture_of_other_formulas": [{"formula": "La7Rh3", "space_group": "P6_3mc", "share_of_atoms": 0.5, "formation_energy_eV_per_atom": -0.572, "structure_is_from": "the Materials Project"}, {"formula": "Y5Rh2", "space_group": "C2/c", "share_of_atoms": 0.35, "formation_energy_eV_per_atom": -0.586, "structure_is_by_analogy": true}, {"formula": "La", "share_of_atoms": 0.15}], "energy_above_that_mixture_meV_per_atom": 22}, "structure": {"cell": {"a": 7.315, "b": 10.304, "c": 6.429}, "sites": [["La", "8d", 0.1681, 0.0694, 0.1752], ["Y", "4c", 0.0431, 0.25, 0.6607], ["Rh", "4c", 0.3754, 0.25, 0.4335]], "relaxed_in": "r²SCAN", "before_relaxation": {"source": "a calculated one from the Alexandria database", "space_group": "Pnma", "cell": {"a": 7.351, "b": 10.211, "c": 6.379}, "sites": [["La", "8d", 0.1713, 0.0667, 0.1706], ["Y", "4c", 0.0366, 0.25, 0.6554], ["Rh", "4c", 0.3747, 0.25, 0.4277]]}}, "notes_on_the_results": {"notes": ["The magnetic order is undecided, since a rougher run with opposed spins, which are slight within the atomic spheres, ended near or below parallel spins and wasn't followed up. DFT often gives a metal weak moments that the real one lacks, so this one's may not be real."]}, "run_times": {"relaxation_and_ground_state": ["The learned potential PET-MAD, first guess at the structure, which DFT may not use (16 atoms): 11 s on 4 vCPUs (AMD EPYC).", "r²SCAN single point, 2 runs (16 atoms): 15 s (72 k-points, light settings) and 41 s (24 k-points, spin-polarised) on 4 vCPUs (AMD EPYC).", "r²SCAN single point, 11 runs (16 atoms): from 17 s (200 k-points) to 70 s (72 k-points, spin-polarised, light settings) on 16 vCPUs, summing to 6.5 min.", "r²SCAN relaxation, 2 runs (16 atoms, 90 k-points, 6 steps): 24 s and 77 s (spin-polarised) on 16 vCPUs (AMD EPYC).", "r²SCAN single point with band energies (16 atoms, 200 k-points, bands at 114 k-points, spin-polarised): 61 s on 16 vCPUs (AMD EPYC).", "Together these used 2.5 vCPU-hours."]}}